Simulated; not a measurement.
{"formula": "Ni4Ir2GaSi", "space_group": "P-4m2", "property": "relaxed structure and formation energy", "method": {"name": "r²SCAN", "program": "dft", "known_error": "On magnetic metals in our tests, it missed measured formation enthalpies by 0.08 eV per atom and volumes by 2% on average. Its competing phases and elements may have used any of our builds. Put on one zero, their energies agreed within 0.13 meV per atom in nine of ten, but about one magnetic run in fifty ended in another state."}, "notes": ["The values with spin–orbit coupling rest on a further run, with no atom moved and the spins started along c. All the others leave it out.", "The hull is built from a list of measured and predicted phases of these elements, in the same method. Most of those were relaxed by a learned potential and then loosely by DFT, which in a few left the potential's cell as it was.", "In our tests the cohesive energies of 22 transition metals missed by 0.4 eV per atom on average, and a compound carries its elements' errors in proportion.", "The states at the Fermi level are averaged over about 0.1 eV.", "A label such as Ni1 counts that element's sites, in the structure's order.", "Our list of phases has no other structure of this formula, so none was compared.", "r²SCAN can give a metal moments that are too large, or that the real one lacks, and can choose the wrong order."], "caution": "Some of these results are doubtful; see the notes after them.", "structure": {"cell": {"a": 3.778, "c": 6.749}, "sites": [["Ni", "1a", 0, 0, 0], ["Ni", "1c", 0.5, 0.5, 0.5], ["Ni", "2g", 0, 0.5, 0.2603], ["Ir", "2g", 0, 0.5, 0.736], ["Ga", "1b", 0.5, 0.5, 0], ["Si", "1d", 0, 0, 0.5]], "relaxed_in": "r²SCAN", "before_relaxation": {"source": "a calculated one from the Open Quantum Materials Database", "space_group": "P-4m2", "cell": {"a": 4.102, "c": 5.886}, "sites": [["Ni", "1a", 0, 0, 0], ["Ni", "1c", 0.5, 0.5, 0.5], ["Ni", "2g", 0, 0.5, 0.2578], ["Ir", "2g", 0, 0.5, 0.7337], ["Ga", "1b", 0.5, 0.5, 0], ["Si", "1d", 0, 0, 0.5]]}}, "values": {"formation_energy_eV_per_atom": -0.312, "energy_above_hull_meV_per_atom": 45, "cohesive_energy_eV_per_atom": 5.36, "band_gap_eV": 0.0, "states_at_fermi_level_per_eV_per_atom": 0.88, "unenhanced_sommerfeld_coefficient_mJ_per_K2_per_mol_of_atoms": 2.07, "density_g_per_cm3": 12.36, "volume_Å3_per_atom": 12.04, "magnetic_order": "ferromagnetic", "kind_of_order_is_decided_in_this_method": true, "net_moment_μB_per_formula_unit": 2.7, "formation_energy_with_spin_orbit_eV_per_atom": -0.308, "band_gap_with_spin_orbit_eV": 0.0, "states_at_fermi_level_with_spin_orbit_per_eV_per_atom": 0.89, "dimensions_of_bonding": 3, "is_polar": false, "nearest_neighbours_Å": {"Ir–Si": 2.47, "Ni–Ir": 2.47, "Ni–Ni": 2.49, "Ni–Ga": 2.58}, "neighbours": {"Ni1": "4 Ni at 2.58 Å, 4 Ir at 2.60 Å and 4 Ga at 2.67 Å [cuboctahedron]", "Ni2": "4 Ir at 2.47 Å, 4 Ni at 2.49 Å and 4 Si at 2.67 Å [cuboctahedron]", "Ni3": "4 Ni (2 at 2.49 and 2 at 2.58 Å), 2 Si at 2.49 Å, 2 Ga at 2.58 Å and 4 Ir at 2.67 Å [cuboctahedron]", "Ir": "8 Ni (2 at 2.47, 2 at 2.60 and 4 at 2.67 Å), 2 Si at 2.47 Å and 2 Ga at 2.60 Å [cuboctahedron]", "Ga": "8 Ni (4 at 2.58 and 4 at 2.67 Å) and 4 Ir at 2.60 Å [cuboctahedron]", "Si": "4 Ir at 2.47 Å and 8 Ni (4 at 2.49 and 4 at 2.67 Å) [cuboctahedron]"}, "shortest_distances_of_other_pairs_Å": {"Ir–Ir": 3.78, "Ga–Ga": 3.78, "Si–Si": 3.78}, "lowest_mixture_of_other_formulas": [{"formula": "Ni3Ga", "space_group": "Pm-3m", "share_of_atoms": 0.5, "formation_energy_eV_per_atom": -0.278, "structure_is_from": "the Materials Project"}, {"formula": "NiIrSi", "space_group": "F-43m", "share_of_atoms": 0.375, "formation_energy_eV_per_atom": -0.581, "structure_is_from": "OQMD"}, {"formula": "Ir", "share_of_atoms": 0.125}], "energy_above_that_mixture_meV_per_atom": 45}, "notes_on_the_results": {"notes": ["DFT reaches this structure both by itself and after a learned potential has taken the relaxation's first steps. No distortion of lower symmetry was looked for, except any that an order of spins or orbitals brings, so the crystal may be unstable against one.", "The crystal's relaxation moved far from the starting structure.", "The formation energy is relative to ferromagnetic fcc Ni, fcc Ir, α-Ga and diamond Si."]}, "run_times": {"relaxation_and_ground_state": ["The learned potential PET-OMat, first guess at the structure, which DFT may not use (8 atoms): 10 s on 4 vCPUs (AMD EPYC).", "r²SCAN single point, 14 runs (8 atoms): from 10 s (100 k-points, spin-polarised) to 44 s (968 k-points, spin-polarised) on 4 vCPUs (AMD EPYC), summing to 5.7 min.", "r²SCAN single point, 10 runs (spin-polarised): from 11 s (16 atoms, 256 k-points, light settings) to 87 s (32 atoms, 256 k-points) on 16 vCPUs (AMD EPYC), summing to 5.3 min.", "r²SCAN relaxation, 3 runs (spin-polarised): from 13 s (8 atoms, 384 k-points, 5 steps) to 1.9 min (32 atoms, 120 k-points, 8 steps) on 16 vCPUs (AMD EPYC), summing to 2.8 min.", "r²SCAN relaxation, 2 runs (8 atoms, 150 k-points, spin-polarised): 18 s (2 steps) and 40 s (10 steps) on 4 vCPUs (AMD EPYC).", "r²SCAN single point (8 atoms, 486 k-points, spin-polarised, light settings): 57 s on 4 vCPUs (AMD EPYC).", "r²SCAN single point with band energies (8 atoms, 1,024 k-points, bands at 209 k-points, spin-polarised): 20 s on 16 vCPUs (AMD EPYC).", "r²SCAN single point with density of states (8 atoms, 216 k-points, 1,728-point k-mesh for the density of states, spin-polarised): 13 s on 16 vCPUs (AMD EPYC).", "r²SCAN+SOC single point with density of states (8 atoms, 216 k-points, 1,728-point k-mesh for the density of states): 31 s on 16 vCPUs (AMD EPYC).", "Together these used 3.0 vCPU-hours."]}}